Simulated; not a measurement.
{"reaction": "GaF2(OH) → GaF2 + OH", "what": "Loss of OH from difluoro(hydroxo)gallium as a radical, in the gas", "ligands": {"OH": "hydroxo"}, "about": "Each species is calculated as one uncharged molecule in vacuum, in its lowest form found, whatever its form in a real solid, liquid or vapour. Molecules are chosen to fill series, and some have never been made.", "series": ["Loss of OH from MF2(OH) as a radical, in the gas", "Loss of X from GaF2X as a radical, in the gas", "Loss of OH from Ga(OH)Z2 as a radical, in the gas", "Loss of OH from Ga(OH)ₙF₃₋ₙ as a radical, in the gas"], "method": {"program": "The DFT code, in Gaussian basis sets, with all electrons and scalar relativity (X2C).", "structures": "Shapes, conformers and spins were searched with the learned potential OrbMol-v2. The lowest few of each spin were then relaxed in PBE0-D3(BJ), which also gave the harmonic vibrations. That used x2c-TZVPPall on C and H, and the energies' basis on other atoms.", "energies": "Single points on those structures, each with a search for lower electronic states, in x2c-TZVPPall (quadruple zeta from K on) with added diffuse functions, and with no counterpoise correction. Open shells are unrestricted, and so is a singlet where that lowers it. Each species has the spin that is lowest in ωB97M-V, which is the main method. ωB97M(2) is a double hybrid.", "CCSD(T)": "On restricted Hartree–Fock orbitals, in x2c-TZVPPall, plus MP2's change on going to x2c-QZVPPall with added diffuse functions. Hf to Hg instead have cc-pwCVTZ-PP and cc-pwCVQZ-PP, with core potentials. The valence is correlated, with any shells just under it, and the rest is frozen. It isn't extrapolated to a complete basis.", "thermal_terms": "An ideal gas at 1 bar, of rigid rotors with PBE0-D3(BJ)'s unscaled harmonic vibrations. The entropy of modes under about 100 cm⁻¹ is damped by Grimme's formula. Only one conformer counts, so entropies and free energies of floppy molecules are rough. All the methods share these terms, and the spin–orbit shift.", "charges_and_bond_orders": "Intrinsic charges and spin populations come from the DFT code's own form of intrinsic atomic orbitals, and bond orders are Wiberg–Mayer indices in similar orbitals.", "spin_orbit_coupling": "Only degenerate radicals' first-order lowering is counted, from their PBE0 orbitals, or for a free atom from the DFT code's built-in PBE atom."}, "check_against_measurements": "This reaction counts as unchecked, as the check had too few cases like it. On 36 measured main-group bond enthalpies (nearly all to H, halogens or alkyls, and none of them to Ga or In), ωB97M-V is off by a mean of 10 kJ/mol (3.1%), and passes the marks that were set beforehand.", "check_of_the_search": "Of 139 random reactions that were searched again, with 2.5 times the effort and other random starts, 0 of 263 species and 2 of 32 saddles came out over 4 kJ/mol lower. The largest fall in a barrier was 41 kJ/mol (13%). The reaction enthalpies moved by a mean of 0.1 kJ/mol (0.04%). That leaves out 1 whose repeat hadn't ended.", "products_less_reactants": {"enthalpy_at_298_K_kJ_per_mol": {"ωB97M-V": 409.0, "PBE0-D3(BJ)": 399.1, "r²SCAN-D4": 398.4, "ωB97M(2)": 416.7, "CCSD(T)": 424.1}, "agreement": "The 5 values agree on its sign. They span 26 kJ/mol, or 6% of ωB97M-V's.", "its_parts_kJ_per_mol": {"ωB97M-V electronic energy": 420.4, "spin–orbit shift": -0.8, "PBE0-D3(BJ) zero-point energy": -15.5, "heating to 298 K": 5.0}, "PBE0-D3(BJ)_entropy_at_298_K_J_per_mol_K": 149, "ωB97M-V_Gibbs_energy_at_1_bar_kJ_per_mol": {"298 K": 365, "500 K": 334, "700 K": 304}, "D3(BJ)_dispersion's_part_of_PBE0's_value_kJ_per_mol": 2.1}, "the_broken_bond_in_PBE0-D3(BJ)": {"ligand": "OH", "distances_Å": {"Ga–O": 1.748}, "bond_order": 0.92, "relaxed_force_constant_N_per_m": 425, "ligand's_intrinsic_charge_e": -0.4, "ligand's_Bader_charge_e": -0.59, "electronic_energy_to_part_the_unrelaxed_fragments_kJ_per_mol": 411, "their_relaxation_afterwards_kJ_per_mol": {"the rest": -2, "the ligand": 0}}, "ceilings_on_the_rate": {"method": "A rough ceiling, as no path was searched: the equilibrium constant, times the rate at which the two products would rejoin if every collision of hard spheres 5 Å across did so, and at most kT/h. A barrier to rejoining, a change of spin or the need to line up makes the real rate lower, perhaps by powers of ten. It's the forward rate alone, in the high-pressure limit, so a small molecule at a reactor's pressure can be far slower, and a surface far faster. The rates aren't checked against measurements, and an error of 10 kJ/mol changes one 8-fold at 300 °C. The methods share their entropies, whose error can be tenfold too, and isn't in the spread.", "200 °C": {"log10_of_the_rate_per_s": {"ωB97M-V": -27.3, "PBE0-D3(BJ)": -26.3, "r²SCAN-D4": -26.2, "ωB97M(2)": -28.2, "CCSD(T)": -29.0}, "spread_across_methods_in_powers_of_ten": 2.8, "in_ωB97M-V": {"set_by": "the products' parting", "ΔH_kJ_per_mol": 409, "log10_of_the_prefactor_of_exp(−ΔH/RT)_per_s": 17.8}}, "300 °C": {"log10_of_the_rate_per_s": {"ωB97M-V": -19.5, "PBE0-D3(BJ)": -18.6, "r²SCAN-D4": -18.5, "ωB97M(2)": -20.2, "CCSD(T)": -20.9}, "spread_across_methods_in_powers_of_ten": 2.3, "in_ωB97M-V": {"set_by": "the products' parting", "ΔH_kJ_per_mol": 408, "log10_of_the_prefactor_of_exp(−ΔH/RT)_per_s": 17.7}}, "400 °C": {"log10_of_the_rate_per_s": {"ωB97M-V": -14.0, "PBE0-D3(BJ)": -13.2, "r²SCAN-D4": -13.2, "ωB97M(2)": -14.6, "CCSD(T)": -15.2}, "spread_across_methods_in_powers_of_ten": 2.0, "in_ωB97M-V": {"set_by": "the products' parting", "ΔH_kJ_per_mol": 408, "log10_of_the_prefactor_of_exp(−ΔH/RT)_per_s": 17.6}}}, "species": [{"species": "GaF2(OH)", "name": "difluoro(hydroxo)gallium", "formula": "HF2GaO", "spin": "singlet", "starts_relaxed": {"by the learned potential": 24, "by DFT, until clearly higher": 3}, "in_PBE0-D3(BJ)": {"bonds_to_the_centre": [{"ligand": "F", "count": 1, "distances_Å": {"Ga–F": 1.72}, "bond_order": 0.73, "relaxed_force_constant_N_per_m": 462, "ligand's_intrinsic_charge_e": -0.55}, {"ligand": "F", "count": 1, "distances_Å": {"Ga–F": 1.73}, "bond_order": 0.7, "relaxed_force_constant_N_per_m": 438, "ligand's_intrinsic_charge_e": -0.56}, {"ligand": "OH", "count": 1, "distances_Å": {"Ga–O": 1.748}, "bond_order": 0.92, "relaxed_force_constant_N_per_m": 425, "ligand's_intrinsic_charge_e": -0.4}], "angles_degrees": {"F–Ga–F": [117], "F–Ga–O": [121, 122]}, "centre's_charge_e": {"intrinsic": 1.5, "Bader": 2.01}, "dipole_moment_D": 2.06, "highest_filled_level_eV": -10.09, "orbital_gap_eV": 8.08, "zero_point_energy_kJ_per_mol": 47.0, "entropy_at_298_K_J_per_mol_K": 313, "strongest_harmonic_infrared_bands_[cm⁻¹,km/mol]": [[342, 95], [733, 103], [763, 128], [890, 78], [3901, 90]], "atoms_Å": "Ga 0.000 0.000 0.000; F 0.574 -1.557 -0.452; F 0.882 1.363 -0.595; O -1.413 0.169 1.016; H -1.637 1.083 1.200"}}, {"species": "GaF2", "name": "gallium difluoride", "formula": "F2Ga", "spin": "doublet", "⟨S²⟩_in_ωB97M-V": 0.753, "starts_relaxed": {"by the learned potential": 8, "by DFT, until clearly higher": 3}, "in_PBE0-D3(BJ)": {"bonds_to_the_centre": [{"ligand": "F", "count": 2, "distances_Å": {"Ga–F": 1.749}, "bond_order": 0.77, "relaxed_force_constant_N_per_m": 382, "ligand's_intrinsic_charge_e": -0.54}], "angles_degrees": {"F–Ga–F": [117]}, "centre's_charge_e": {"intrinsic": 1.08, "Bader": 1.41}, "centre's_intrinsic_spin_population": 0.78, "dipole_moment_D": 2.44, "highest_filled_level_eV": -7.85, "orbital_gap_eV": 3.43, "zero_point_energy_kJ_per_mol": 8.9, "entropy_at_298_K_J_per_mol_K": 279, "strongest_harmonic_infrared_bands_[cm⁻¹,km/mol]": [[177, 22], [640, 46], [678, 124]], "atoms_Å": "Ga 0.000 0.000 0.000; F 1.318 -1.148 -0.064; F -0.384 0.686 1.563"}}, {"species": "OH", "name": "hydroxyl radical", "formula": "HO", "smiles": "[OH]", "spin": "doublet", "⟨S²⟩_in_ωB97M-V": 0.753}], "run_times": ["search over shapes, conformers and spins, with the learned potential OrbMol-v2, 3 runs (2 to 5 atoms): 14 to 22 s each on 4 vCPUs (AMD EPYC, Intel Xeon).", "PBE0-D3(BJ) relaxations and vibrations, in the DFT code, 3 runs (2 to 5 atoms): 5 to 113 s each on 4 vCPUs (AMD EPYC).", "single points in four functionals, with PBE0's charges and bond orders, in the DFT code, 3 runs (2 to 5 atoms): 8 to 34 s each on 4 vCPUs (AMD EPYC).", "CCSD(T) in a triple-zeta basis, and MP2 in a quadruple-zeta one, in the DFT code (5 atoms): 13 s on 8 vCPUs (AMD EPYC).", "CCSD(T) in a triple-zeta basis, and MP2 in a quadruple-zeta one, in the DFT code, 2 runs (2 to 3 atoms): 3 to 12 s each on 4 vCPUs (AMD EPYC).", "PBE0-D3(BJ) single points of the two unrelaxed fragments, in the DFT code (3 atoms): 5 s on 4 vCPUs (AMD EPYC)."]}